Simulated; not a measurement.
{"formula": "Ni6GaAl5", "space_group": "Cmmm", "property": "orbital make-up of the electronic states", "method": {"name": "r²SCAN, with Löwdin's projections of the states", "program": "our DFT code", "known_error": "In our tests on 61 crystals, our DFT code and VASP agreed within 0.05 eV on a centre and 1 point on a share nine times in ten, but another choice of orbitals often changes a share by 10 to 60% of itself, and typically moves a centre by 0.1 eV, or by 0.3 for an early metal's d and 0.7 for a metal's p."}, "notes": ["Our DFT code projects the states on free atoms' orbitals, made orthogonal by Löwdin's method, and our own script averages over energy, so counts and shares are approximate.", "A shell's centre is the mean energy of the middle 80% of its filled states, over all its element's atoms, and its marks are the means around their 10% and 90% points. Its count includes its share of the bonds, so a formally empty shell has one too.", "Energies are from the Fermi level, and states are counted down to −12 eV, or −17 for Ga 4s, Ga 4p and Al 3p. A shell may have gaps between its marks, so its centre is a mean and needn't be a level. Weight in a distant band can pull a mark far out, and the centre too.", "Densities of states are of both spins, and are converged to about 5%, except beside narrow peaks and in dips. Those at the Fermi level are averaged over about 0.1 eV, so beside a steep edge they take in its tail.", "The rest of the states lies in shells that aren't named, such as most elements' outer s, or in no orbital, as between the atoms. Most metals' empty p shells aren't projected on, so their neighbours' counts and shares take in part of that weight."], "values": {"filled_shells": {"Ni 3d": {"electrons_per_atom": 9.0, "centre_eV": -2.37, "lower_mark_eV": -4.1, "upper_mark_eV": -1.1}, "Ga 4s": {"electrons_per_atom": 1.1, "centre_eV": -8.01, "lower_mark_eV": -10.8, "upper_mark_eV": -4.5}, "Ga 4p": {"electrons_per_atom": 2.5, "centre_eV": -4.65, "lower_mark_eV": -8.5, "upper_mark_eV": -1.3}, "Al 3p": {"electrons_per_atom": 2.4, "centre_eV": -4.63, "lower_mark_eV": -8.7, "upper_mark_eV": -1.3}}, "states_at_the_fermi_level_per_eV_per_atom": 0.39, "mean_states_per_eV_per_atom_in_ranges_from_the_fermi_level": {"−1.5 to 0 eV": 0.5, "−0.3 to 0 eV": 0.47, "0 to 0.3 eV": 0.36, "0 to 1.5 eV": 0.25}, "shares_at_the_fermi_level_percent": {"Ni 3d": 58, "Al 3p": 25, "Ga 4p": 5, "Ga 4s": 1, "the rest": 12}, "states_at_the_fermi_level_per_eV_per_atom_of_its_element": {"Ni 3d": 0.45, "Ga 4s": 0.046, "Ga 4p": 0.24, "Al 3p": 0.23}}, "structure": {"cell": {"a": 4.053, "b": 12.16, "c": 5.727}, "sites": [["Ni", "4k", 0, 0, 0.2508], ["Ni", "8n", 0, 0.3332, 0.2503], ["Ga", "2b", 0.5, 0, 0], ["Al", "2c", 0.5, 0, 0.5], ["Al", "4i", 0, 0.1674, 0], ["Al", "4j", 0, 0.167, 0.5]], "relaxed_in": "r²SCAN", "starting_structure": "a calculated one from the Alexandria database"}, "ground_state": {"method": "r²SCAN", "program": "our DFT code", "energy_above_hull_meV_per_atom": 5, "magnetic_order": "none"}, "notes_on_the_results": {"notes": ["Within 1.5 eV of the Fermi level the density of states, per eV and atom and averaged over about 0.1 eV, is highest (0.99) at −0.60 eV. It stays above half of that from −0.78 to −0.23 eV. Within 1.5 eV of the Fermi level it is lowest (0.14) at the upper end of that range."]}, "run_times": {"this_property": ["Our DFT code, r²SCAN single point with density of states (12 atoms, 486 k-points, 3,468-point k-mesh for the density of states): 46 s on 16 vCPUs (AMD EPYC)."]}}